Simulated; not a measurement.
{"formula": "La6Sb2TeS3", "space_group": "C2/m", "property": "optical response and colour of a metal", "method": {"name": "r²SCAN+rVV10", "program": "dft", "known_error": "In our tests on 21 metals, its reflectance near 633 nm missed the measured one by 4 percentage points in the median, but by 19 to 28 in copper, TiN and AuAl₂, and in an earlier test by 38 in VN."}, "notes": ["The spectrum is that of independent particles, without local fields or spin–orbit coupling. The free electrons' damping isn't calculated, but taken as 0.1 eV. The transitions between bands are smeared by 0.1 eV, and their lifetimes, which would smooth peaks and dips, are left out.", "A reflectance is a flat surface's at normal incidence, and the colour is that of its mirror reflection in daylight. They and ε are means over polarisations. The film is free-standing and has that mean ε, and the sunlight is AM1.5G. The sphere is far smaller than the wavelength, and a value for a range is a mean over photon energy.", "r²SCAN+rVV10 misplaces the f levels of La, so the transitions from or to them are unreliable.", "The lowest plasmon is taken as the first energy at which ε₁ rises through zero with an ε₂ under 2, or under 5 if that zero is sharp. The strongest peak of energy loss can lie far higher. Over 8 eV ε₁ often grazes zero, so the plasmon can be many eV wide, and another zero could have counted. Its energy hasn't been tested against measurement."], "values": {"unscreened_plasma_energy_of_free_electrons_eV": 2.77, "least_unscreened_plasma_energy_over_polarisations_eV": 2.67, "polarisation_of_plasmon_and_onset": "none, as they are those of the mean ε", "lowest_plasmon_eV": 11.12, "interband_onset_eV": null, "reflectance_percent": {"450 nm": 30, "550 nm": 25, "633 nm": 23, "650 nm": 23}, "permittivity_at_633_nm": {"ε1": 4.1, "ε2": 4.6}, "interband_ε2": {"0.5 eV": 42, "0.75 eV": 32, "1 eV": 10, "1.25 eV": 4.9, "1.5 eV": 3.6, "2 eV": 4.5, "3 eV": 6.6, "5 eV": 7.0}, "colour_CIELAB": {"L*": 58, "a*": -3, "b*": -7, "C*": 7}, "sunlight_absorbed_by_an_opaque_piece_percent": 60, "daylight_through_a_10_nm_film_percent": 58, "width_of_hyperbolic_range_eV": 0.0, "absorption_of_a_small_sphere_in_water_um2_per_um3": {"400 to 700 nm": 14, "700 to 1350 nm": 17}, "mean_interband_ε2_from_800_to_2500_nm": 17}, "structure": {"cell": {"a": 19.085, "b": 4.368, "c": 8.77, "beta": 103.49}, "sites": [["La", "4i", 0.1619, 0, 0.5956], ["La", "4i", 0.1739, 0, 0.0716], ["La", "4i", 0.4944, 0, 0.2701], ["Sb", "4i", 0.3343, 0, 0.6686], ["Te", "2a", 0, 0, 0], ["S", "2c", 0, 0, 0.5], ["S", "4i", 0.3336, 0, 0.1659]], "relaxed_in": "r²SCAN+rVV10", "starting_structure": "a calculated one from the Alexandria database"}, "ground_state": {"method": "r²SCAN+rVV10", "program": "dft", "energy_above_hull_meV_per_atom": 48, "magnetic_order": "none"}, "notes_on_the_results": {"notes": ["The free electrons' plasma energy is 2.77 eV (2.8 along b, 2.8 at 33° from a and 2.7 at 19° from c). The mean ε₁ first rises through zero at 1.49 eV, but with an ε₂ of 3.8 that is too damped to count as a plasmon. With such a loss a zero counts only if its width is under a fifth of its energy, and this one's width is 0.42 eV. The lowest zero that is sharp, or has little loss, is the plasmon at 11.12 eV.", "Up to 8 eV, the mean ε₂ of the transitions between bands has a local peak of 7.8 at 6.3 eV. It is already over 1 at 0.3 eV, the lowest energy that is looked at, so no onset is given. A clear window, in which it stays under 1 just above the plasmon, is looked for only where the plasmon lies under 5 eV.", "At 633 nm, depending on the polarisation, the reflectance runs from 21 to 23%, a contrast of 2 points.", "Between 0.5 and 5 eV, a small sphere of it in water absorbs with its most prominent peak at 1.36 eV, where its cross-section for each volume is 35 μm² per μm³ and ε is −3.3 + 3.3i for the polarisation that absorbs most. The sphere's plasmon needs ε₁ near −3.5 and a small ε₂.", "From 6.80 eV to 7.02 eV, ε₁ is negative for one polarisation and positive for another, and that is the widest of several such stretches. But to count as hyperbolic it has to be larger in size than ε₂ in both, and no such range is 0.05 eV wide. Within that stretch it comes nearest at 6.88 eV, where ε is −0.32 + 6.1i at 28° from c and 0.31 + 6.5i at 42° from a."]}, "run_times": {"this_property": ["r²SCAN+rVV10 single point with independent-particle optics (12 atoms, 200 k-points, 100-point k-mesh for the optics, 234 bands, k·p interpolation between the k-points): 85 s on 16 vCPUs (AMD EPYC)."]}}